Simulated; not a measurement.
{"formula": "Ca12Cu6Ga", "space_group": "Im-3", "property": "Bader charges", "method": {"name": "r²SCAN, with Bader's analysis of the density", "program": "our DFT code", "known_error": "In our tests on over 100 crystals, our DFT code's and VASP's mean charges of an element differed by 0.01 e in the median, and by about 0.3 e at most, in perchlorates, where our DFT code's match a calculation with all the electrons."}, "notes": ["A Bader charge is not an oxidation state: in a salt it's usually smaller, and in an alloy it also counts how the atoms share the space.", "Our own script averages the atoms' charges, and gives any maximum of the density on a bond between two like atoms of a non-metal or metalloid to those atoms.", "Electrons between the atoms, as in an electride, count as an atom's unless the density has a maximum there."], "structure": {"cell": {"a": 10.212}, "sites": [["Ca", "24g", 0, 0.1827, 0.2965], ["Cu", "12e", 0.1161, 0, 0.5], ["Ga", "2a", 0, 0, 0]], "relaxed_in": "r²SCAN", "starting_structure": "a calculated one from the Alexandria database"}, "values": {"mean_charges_e": {"Ca": 1.19, "Cu": -1.7, "Ga": -2.92}, "mean_basin_volumes_Å3": {"Ca": 18.6, "Cu": 37.2, "Ga": 64.5}, "electrons_outside_the_atoms_per_formula_unit": 1.14}, "ground_state": {"method": "r²SCAN", "program": "our DFT code", "energy_above_hull_meV_per_atom": 60, "magnetic_order": "none"}, "notes_on_the_results": {"notes": ["The density has maxima away from the nuclei, whose 1.14 electrons per formula unit belong to no atom.", "The basins leave out 4% of the cell, where the density is under 0.001 electrons per bohr³ or belongs to no atom."]}, "run_times": {"this_property": ["Our DFT code, r²SCAN single point with Bader charges (19 atoms, 6×6×6 k-mesh): 27 s on 16 vCPUs (Intel Xeon)."]}}